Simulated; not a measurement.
{"formula": "Ag2Zn2TeO6", "space_group": "C2/m", "property": "dielectric response", "method": {"name": "r²SCAN perturbation theory, at 0 K", "program": "dft", "known_error": "In our tests against measurements, in r²SCAN, electronic permittivities under 5, in transition metals' compounds, were typically 10% off (4 crystals), and static ones under 20 were 4% off (85, mostly measured at room temperature)."}, "notes": ["In our tests on crystals that have gaps under 1.5 eV and no Pb or Bi, the electronic permittivity was up to 40% off.", "The indices and the reflectance, at normal incidence, hold well below the gap and above the vibrations, and the polarisability is by Clausius and Mossotti's relation. A single permittivity is a mean over directions, and the single index and the reflectance follow from the mean electronic permittivity. The principal indices are listed lowest first, and the birefringence is their spread.", "Tensors have x along a and y in the plane of a and b, and a Born tensor is that of the atom at its site's listed position, with a row for each direction of the field. An element's sites are numbered in the structure's order.", "The listed frequencies are harmonic, at Γ and transverse, with each degenerate set given once. Stability away from Γ wasn't calculated.", "The values leave out spin–orbit coupling.", "The remaining notes are on the crystal's structure and ground state.", "r²SCAN puts Cu's and Ag's filled d levels too high, so such a compound's gap is typically 0.8 to 1.5 eV too narrow, and can close."], "caution": "Some of these results are doubtful; see the notes after them.", "structure": {"cell": {"a": 5.334, "b": 9.18, "c": 6.292, "beta": 96.48}, "sites": [["Ag", "4g", 0, 0.1637, 0], ["Zn", "4h", 0, 0.3376, 0.5], ["Te", "2c", 0, 0, 0.5], ["O", "4i", 0.3253, 0, 0.661], ["O", "8j", 0.1267, 0.1571, 0.3302]], "relaxed_in": "r²SCAN", "starting_structure": "a calculated one from the Alexandria database"}, "values": {"static_permittivity": 8.47, "electronic_permittivity": 4.06, "ionic_permittivity": 4.41, "refractive_index": 2.02, "principal_refractive_indices": [1.992, 2.021, 2.035], "birefringence": 0.044, "reflectance_below_the_gap": 0.114, "electronic_polarisability_Å3_per_formula_unit": 18.5, "static_permittivity_tensor": [[9.67, 0, -0.68], [0, 9.54, 0], [-0.68, 0, 6.2]], "electronic_permittivity_tensor": [[4.03, 0, -0.06], [0, 4.14, 0], [-0.06, 0, 4.02]], "born_charges_e": [{"site": "Ag", "mean": 1.1, "tensor": [[0.66, 0, -0.01], [0, 0.71, 0], [0.12, 0, 1.91]]}, {"site": "Zn", "mean": 2.24, "tensor": [[2.68, 0, -0.02], [0, 2.56, 0], [0.15, 0, 1.47]]}, {"site": "Te", "mean": 4.69, "tensor": [[4.65, 0, -0.06], [0, 5.42, 0], [-1.02, 0, 4.0]]}, {"site": "O1", "mean": -1.85, "tensor": [[-2.32, 0, 0.13], [0, -1.84, 0], [-0.03, 0, -1.37]]}, {"site": "O2", "mean": -1.92, "tensor": [[-1.67, -0.31, -0.04], [-0.26, -2.07, 0.24], [0.14, 0.28, -2.0]]}], "infrared_active_frequencies_cm-1": [57, 69, 115, 211, 233, 241, 320, 365, 386, 391, 427, 467, 611, 612, 652], "permittivity_that_each_adds": [0.22, 0.14, 0.13, 0.1, 0.84, 0.6, 0.02, 0.35, 0.69, 0.5, 0.13, 0.21, 0.07, 0.32, 0.08], "other_optical_frequencies_cm-1": [62, 87, 88, 132, 214, 215, 272, 276, 317, 449, 510, 518, 585, 605, 667], "highest_polar_longitudinal_frequency_cm-1": 691}, "ground_state": {"method": "r²SCAN", "program": "dft", "energy_above_hull_meV_per_atom": 30, "magnetic_order": "none"}, "notes_on_the_results": {"notes": ["The least direct gap is only 1.23 eV in r²SCAN, whose gaps are usually too narrow, so the electronic permittivity and the figures that grow with it may be too large. In our tests r²SCAN's ε∞ was 7% above measurement in GaAs, but 29% in Cu₂O, whose band edge has d states.", "Of the 4.41 that the ions add to the mean permittivity, 0.84 comes from the vibration at 233 cm⁻¹ (kinetic energy 57% Zn, 21% Te and 18% O), 0.69 from that at 386 cm⁻¹ (66% O and 28% Te) and 0.60 from that at 241 cm⁻¹ (59% Zn, 26% Te and 14% O). The lowest vibration that adds 0.1 or more is at 57 cm⁻¹ (61% Ag, 17% Zn and 13% Te), and adds 0.22. The polar vibrations' mean frequency, weighted by what each adds and taken over inverse squares, is 173 cm⁻¹.", "The lowest optical vibration's kinetic energy is 61% Ag, 17% Zn and 13% Te, and the highest one's 100% O.", "The structure's symmetry forbids piezoelectricity."]}, "run_times": {"this_property": ["r²SCAN DFPT Γ-point phonons, permittivity and Born charges with their ground state (11 atoms, 180 k-points, further k-points of its own for the field's response): 64 s on 16 vCPUs (AMD EPYC)."]}}